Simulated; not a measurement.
{"formula": "Li3Cr2HfS6", "space_group": "C2/m", "property": "electric field gradients and quadrupole couplings", "method": {"name": "r²SCAN", "program": "dft", "known_error": "In our tests on 74 crystals, none a known magnet or with a U, 83 quadrupole couplings lay typically 10% from the measured ones, but small ones can be far off, and in four salts with nearly degenerate d orbitals Fe's Mössbauer splittings were mostly 1.6 to 3 times too large."}, "notes": ["The gradients are for atoms at rest. Vzz is the tensor's principal value of largest size. A coupling is the size of eQVzz/h, for the isotope's tabulated quadrupole moment Q (Stone, IAEA, INDC(NDS)-0833, 2021). A site's number counts its element's sites in the structure's order.", "Spin–orbit coupling is left out, which can move the gradients at and beside Hf. In our tests it moved some heavy elements' by next to nothing, and Bi's in Bi₂Se₃ by over half.", "The gradients are those of the magnetic state, whose order, uneven filling of the orbitals or slight distortion can give a site a gradient or an asymmetry that the structure's symmetry forbids. Where it makes a site's atoms differ, the largest is given. An NQR line leaves out the hyperfine field of that order, which would split it.", "The remaining notes are on the crystal's structure and ground state.", "Without a U, r²SCAN can turn an insulating sulfide or selenide with moments into a metal, as r²SCAN did GaV₄S₈ in our tests, though most such metals had no gap in HSE06 either.", "r²SCAN can give a metal moments that are too large, or that the real one lacks, and can choose the wrong order.", "r²SCAN puts the magnetic metals Cr, Fe and Co too low in energy beside many of their compounds, so this crystal's energy above the hull may be too high."], "caution": "Some of these results are doubtful; see the notes after them.", "values": {"sites": {"Li1": {"Vzz_1e21_V_per_m2": -0.02}, "Li2": {"Vzz_1e21_V_per_m2": 0.02}, "Cr": {"Vzz_1e21_V_per_m2": 3.11, "asymmetry": 0.07, "isotope": "53Cr", "quadrupole_coupling_size_MHz": 11.3, "highest_NQR_line_MHz": 5.65}, "Hf": {"Vzz_1e21_V_per_m2": -5.83, "asymmetry": 0.05, "isotope": "177Hf", "quadrupole_coupling_size_MHz": 475, "highest_NQR_line_MHz": 102}, "S1": {"Vzz_1e21_V_per_m2": -3.6, "asymmetry": 0.24, "isotope": "33S", "quadrupole_coupling_size_MHz": 6.05, "highest_NQR_line_MHz": 3.05}, "S2": {"Vzz_1e21_V_per_m2": -2.66, "asymmetry": 0.51, "isotope": "33S", "quadrupole_coupling_size_MHz": 4.47, "highest_NQR_line_MHz": 2.33}}}, "structure": {"cell": {"a": 6.166, "b": 10.801, "c": 6.38, "beta": 108.37}, "sites": [["Li", "2a", 0, 0, 0], ["Li", "4g", 0, 0.3328, 0], ["Cr", "4h", 0, 0.1676, 0.5], ["Hf", "2d", 0, 0.5, 0.5], ["S", "4i", 0.2405, 0, 0.7354], ["S", "8j", 0.2477, 0.1684, 0.267]], "relaxed_in": "r²SCAN", "starting_structure": "a calculated one from the Alexandria database"}, "ground_state": {"method": "r²SCAN", "program": "dft", "energy_above_hull_meV_per_atom": 33, "magnetic_order": "antiferromagnetic"}, "notes_on_the_results": {"notes": ["At Cr, Hf, S1 and S2, a coarser mesh of k-points may change the gradient by up to a quarter, or by 0.04 × 10²¹ V/m² where it is small.", "At Li1 the asymmetry comes out as 0.01, with Vzz towards a neighbouring S, and 7Li's coupling and highest NQR line as 0.018 and 0.009 MHz. Only Vzz is given as a value, and it shows only that the gradient is near zero, since in a metal so small a one may be mostly the k-mesh's noise.", "At Li2 the asymmetry comes out as 0.27, with Vzz towards a neighbouring S, and 7Li's coupling and highest NQR line as 0.023 and 0.012 MHz. Only Vzz is given as a value, and it shows only that the gradient is near zero, since in a metal so small a one may be mostly the k-mesh's noise.", "The remaining notes are on the crystal's structure and ground state.", "The ground state's Fermi level lies about 0.2 eV above a gap of about 1.5 eV, with 2 electrons between them for every 24 atoms."]}, "run_times": {"this_property": ["r²SCAN single point with electric field gradients, 2 runs (24 atoms, spin-polarised): 60 s (256 k-points) and 5.5 min (504 k-points) on 16 vCPUs."]}}